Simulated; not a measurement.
{"subject": "A step of wet etching: the Si–Si bond of Si(OH)₃–Si(SiH₃)(GeH₃)₂, attacked in water by OH⁻, with 3 further water molecules", "context": "The cluster is a free molecule that stands for one site of SiGe, with no lattice to hold it. The etchant is met in TMAH, KOH and ammonia baths. Clusters and etchants are crossed systematically, so this needn't be a workable etch, and one step's rate isn't a film's etch rate.", "cluster_smiles": "O[Si:1](O)(O)[Si:2]([SiH3])([GeH3])[GeH3]", "etchant_smiles": "[OH-:3]", "numbered_atoms": "1 is the centre, 2 leaves it, and 3 or an atom like it attacks. Protons on N, O, S and halogens are free to move, so the names are of the starting forms.", "total_charge": -1, "method": {"search": "A learned potential (OrbMol-v2), with a correction for the solvent that we fitted to DFT, searched at random for the complexes, intermediates and saddles, with protons passing directly or by way of the other molecules. It kept only paths on which the named etchant breaks the named bond, though a water may bind the centre too, and which leave the cluster's other bonds whole. So an attack by another of the molecules, on another bond or on a capping group may be faster. Most of that search ran on a quicker network that we taught to copy the potential, which then refined the lowest. All structures are closed shells, so no path by way of radicals, or of the solid's own electrons and holes, was searched.", "structures_and_vibrations": "B3LYP-D4 in PySCF, in a C-PCM continuum of water with SMD's radii (but at least 2 Å for metals), then converged the lowest candidates, followed each saddle downhill to both its ends by relaxations in short steps, and gave the vibrations, by differences of its forces. Its basis is def2-SVP on H to F, and def2-TZVP on heavier atoms without the main groups' f functions, with diffuse functions on N, chalcogens and halogens. Every structure, vibration and energy here is from DFT or beyond. ", "energies": "Final energies are single points by PySCF, in the def2-TZVPD basis with density fitting, in SMD's continuum of water at 25 °C, with SMD18's radii for Br and I and at least 2 Å for each metal. Elements past Kr have def2's scalar-relativistic core potentials, and there is no other relativity, no spin–orbit coupling and no counterpoise correction. The second continuum is C-PCM, with 1.2 times the van der Waals radii (1.32 Å for H, and at least 2.4 Å for metals) and no surface tensions. The values in a vacuum are on the same structures. There most ions with two or more negative charges don't bind their last electrons, which only the basis holds in. CCSD(T) is a composite estimate of its basis limit in a vacuum, with ωB97M-V's solvation energy added: Hartree–Fock in quadruple zeta, MP2's correlation extrapolated from triple and quadruple zeta (both by PySCF), and Psi4's DLPNO-CCSD(T) less its local MP2 in triple zeta, with its normal cut-offs, but for a tight one on pairs and looser ones on triples. The bases are jun-cc-pV(n+d)Z for H, B to F and Al to Cl, cc-pwCVnZ for the d block, and aug-cc-pwCVnZ less its highest diffuse shell for the heavier p block, with core potentials from Cu on. The d block's outer cores and the heavier p block's d shells are correlated, and other cores are frozen. On 14 small reactions of ours, the local approximation was 0.014 eV (0.6% of their mean size) from canonical CCSD(T) on average, and at most 0.04 eV (3%), and bound every complex a little too weakly.", "charges_and_bond_orders": "Charges, Wiberg's bond orders (both in intrinsic atomic orbitals) and frontier levels are ωB97M-V's in SMD. Atoms are numbered by their lines in that point's own structure, and angles are in degrees.", "free_energies": "A free energy adds to each method's energy the zero-point and thermal terms of a rigid rotor and harmonic oscillator, with Grimme's free-rotor entropy for soft modes, at 1 mol/L. Each state is the lowest arrangement that was found for it, with no symmetry number or entropy of conformers, so values are for one bond. Changes of conformer and of hydrogen bonds, the moves of protons away from an intermediate's centre or within the reactants' and products' complexes, and a metal's uptake of water are all taken to be fast.", "barriers_and_rates": "The barrier is the largest rise in free energy along the path, from the separate reactants, their complex, or any intermediate that is reached before that rise's top. B3LYP-D4, with estimated thermal terms, judges which minima off the path are so reached. But where such a minimum seemed deep enough to raise the barrier, and its way in lay within about 30 kJ/mol of that top, ωB97M-V at 25 °C settles it for all methods. Every method's barrier is along the path that is lowest by ωB97M-V, which needn't be its own lowest. Rates are Eyring's, with no tunnelling or recrossing. The continuum is that of pure water at 25 °C at every temperature, which is a rough stand-in for a hot or concentrated bath, and its own entropy is counted in the energy. Bringing molecules together costs a gas's entropy here, so a barrier from the separate reactants probably grows too fast with temperature, by roughly 15 kJ/mol in 100 K, and these rates give no reliable activation energy."}, "known_errors": "These calculations missed their check against measurements, in every method. On 31 measured rates of molecules in water, ωB97M-V's barriers are 13 kJ/mol (17%) off on average, which is over a hundredfold in rate. It orders 49 of 53 clearly different pairs of molecules' rates rightly, but its differences are about as far off as the measured ones are large. Against 19 etch rates of Si, Ge and their compounds, each taken as one site's barrier, it's 27 kJ/mol (30%) off, and orders only 16 of 21 clear pairs rightly, so it doesn't predict selectivities. Its 22 activation energies are 30 kJ/mol (51%) too low on average. No molecule tested an oxidation, fluoride's attack on Si, or any bond of Si or Ge but Si–O, and nothing tested HfO₂, ZrO₂, a low-k film or any III–V compound but AlN. For Si–Si and Si–H bonds, ωB97M-V's barriers are 4 kJ/mol (5%) off on average against five etch rates of silicon, in baths with no oxidant. Water's own path also runs in such a bath, so a barrier above water's doesn't mean that this etchant slows the step. In our own tests, three new searches in place of the one, with an earlier and less thorough way of following them up, moved 102 barriers by 4 kJ/mol (6%) on average, 13 of them by over 10, and by at most 26. Converging and vibrating the structures again in a triple-zeta basis on every atom moved 21 smaller cases' barriers by 1.2 kJ/mol (1.4%) on average, and by at most 4. The forces leave out the grid's response. Adding it, on a finer grid, moved 34 structures' free energies by 0.3 kJ/mol on average (0.4% of a typical barrier), and by at most 3.", "separate_reactants": {"about": "The zero of every level is the cluster alone at 1 mol/L, and the etchant together with its waters at 1 mol/L, each in the continuum.", "cluster": {"centre": "Si2", "centre's_charge": 1.59, "centre's_neighbours": [{"atoms": "Si2–Si5", "group": "Si(Ge)(Ge)(Si), which leaves", "length_ang": 2.329, "bond_order": 0.88, "charge": -0.2}, {"atoms": "Si2–O1", "group": "OH", "length_ang": 1.65, "bond_order": 0.74, "charge": -0.91, "hydrogen_bonds_accepted": 0, "angle_from_the_leaving_atom": 114}, {"atoms": "Si2–O3", "group": "OH", "length_ang": 1.65, "bond_order": 0.74, "charge": -0.91, "hydrogen_bonds_accepted": 0, "angle_from_the_leaving_atom": 114}, {"atoms": "Si2–O4", "group": "OH", "length_ang": 1.65, "bond_order": 0.76, "charge": -0.91, "hydrogen_bonds_accepted": 0, "angle_from_the_leaving_atom": 106}], "highest_filled_eV": -9.524, "lowest_empty_eV": 0.748, "imaginary_modes_counted_as_real_per_cm": ["32i"]}, "etchant_with_its_waters": {"molecules": "OH⁻ + 3 H₂O", "highest_filled_eV": -9.85}}, "mechanism": "associative: the centre takes a new group, and the bond breaks afterwards", "lowest_path_found": [{"point": "the reactants' complex", "molecules": "Ge₂Si₃H₁₁O₃⁻ + 4 H₂O", "free_energy_at_25_C_kJ_per_mol": {"ωB97M-V": -19.0, "PBE0-D3(BJ)": -22.7, "r²SCAN-D4": -25.8, "LC-ωPBE-D3(BJ)": -12.3, "ωB97M-V in C-PCM": -18.7}, "energy_without_thermal_terms_by_ωB97M-V_kJ_per_mol": -102.6, "centre": "Si2", "centre's_charge": 1.58, "centre's_neighbours": [{"atoms": "Si2–Si5", "group": "Si(Ge)(Ge)(Si), which leaves", "length_ang": 2.359, "bond_order": 0.79, "charge": -0.24}, {"atoms": "Si2–O1", "group": "O", "length_ang": 1.596, "bond_order": 0.94, "charge": -1.08, "hydrogen_bonds_accepted": 2, "angle_from_the_leaving_atom": 110}, {"atoms": "Si2–O3", "group": "OH", "length_ang": 1.661, "bond_order": 0.72, "charge": -0.94, "hydrogen_bonds_accepted": 0, "angle_from_the_leaving_atom": 108}, {"atoms": "Si2–O4", "group": "OH", "length_ang": 1.661, "bond_order": 0.72, "charge": -0.94, "hydrogen_bonds_accepted": 0, "angle_from_the_leaving_atom": 108}]}, {"point": "saddle 1", "what": "Between the two ends of its descents, Si2–O10 forms and H15 moves from O10 to O4.", "unstable_mode_per_cm": "186i", "that_mode_mostly_changes": ["Si2–O10"], "free_energy_at_25_C_kJ_per_mol": {"ωB97M-V": 33.9, "PBE0-D3(BJ)": 39.6, "r²SCAN-D4": 31.3, "LC-ωPBE-D3(BJ)": 42.1, "ωB97M-V in C-PCM": 30.9}, "energy_without_thermal_terms_by_ωB97M-V_kJ_per_mol": -47.6, "centre": "Si2", "centre's_charge": 1.56, "centre's_neighbours": [{"atoms": "Si2–Si5", "group": "Si(Ge)(Ge)(Si), which leaves", "length_ang": 2.341, "bond_order": 0.85, "charge": -0.17}, {"atoms": "Si2–O1", "group": "OH", "length_ang": 1.664, "bond_order": 0.73, "charge": -0.9, "hydrogen_bonds_accepted": 1, "angle_from_the_leaving_atom": 117}, {"atoms": "Si2–O3", "group": "OH", "length_ang": 1.698, "bond_order": 0.65, "charge": -0.94, "hydrogen_bonds_accepted": 0, "angle_from_the_leaving_atom": 103}, {"atoms": "Si2–O4", "group": "OH", "length_ang": 1.665, "bond_order": 0.73, "charge": -0.91, "hydrogen_bonds_accepted": 0, "angle_from_the_leaving_atom": 118}, {"atoms": "Si2–O10", "group": "OH", "length_ang": 2.358, "bond_order": 0.22, "charge": -0.9, "hydrogen_bonds_accepted": 2, "angle_from_the_leaving_atom": 83}]}, {"point": "intermediate 1", "what": "an adduct", "molecules": "Ge₂Si₃H₁₃O₄⁻ + 3 H₂O", "free_energy_at_25_C_kJ_per_mol": {"ωB97M-V": 6.0, "PBE0-D3(BJ)": 13.4, "r²SCAN-D4": 9.7, "LC-ωPBE-D3(BJ)": 13.8, "ωB97M-V in C-PCM": 11.0}, "energy_without_thermal_terms_by_ωB97M-V_kJ_per_mol": -80.3, "centre": "Si2", "centre's_charge": 1.59, "centre's_neighbours": [{"atoms": "Si2–Si5", "group": "Si(Ge)(Ge)(Si), which leaves", "length_ang": 2.377, "bond_order": 0.79, "charge": -0.21}, {"atoms": "Si2–O1", "group": "OH", "length_ang": 1.698, "bond_order": 0.69, "charge": -0.92, "hydrogen_bonds_accepted": 0, "angle_from_the_leaving_atom": 118}, {"atoms": "Si2–O3", "group": "OH", "length_ang": 1.7, "bond_order": 0.67, "charge": -0.88, "hydrogen_bonds_accepted": 1, "angle_from_the_leaving_atom": 119}, {"atoms": "Si2–O4", "group": "OH", "length_ang": 1.795, "bond_order": 0.52, "charge": -0.91, "hydrogen_bonds_accepted": 1, "angle_from_the_leaving_atom": 91}, {"atoms": "Si2–O9", "group": "OH", "length_ang": 1.795, "bond_order": 0.53, "charge": -0.9, "hydrogen_bonds_accepted": 1, "angle_from_the_leaving_atom": 93}]}, {"point": "saddle 2", "what": "Between the two ends of its descents, Si2–Si5 breaks.", "unstable_mode_per_cm": "96i", "that_mode_mostly_changes": ["Si2–Si5"], "free_energy_at_25_C_kJ_per_mol": {"ωB97M-V": 1.8, "PBE0-D3(BJ)": 8.8, "r²SCAN-D4": 4.8, "LC-ωPBE-D3(BJ)": 22.0, "ωB97M-V in C-PCM": -5.0}, "energy_without_thermal_terms_by_ωB97M-V_kJ_per_mol": -83.4, "note": "By ωB97M-V, with the thermal terms, it lies under a neighbouring minimum, and so is no barrier from that side.", "centre": "Si2", "centre's_charge": 1.74, "centre's_neighbours": [{"atoms": "Si2–Si5", "group": "Si(Ge)(Ge)(Si), which leaves", "length_ang": 2.761, "bond_order": 0.48, "charge": -0.33}, {"atoms": "Si2–O1", "group": "OH", "length_ang": 1.673, "bond_order": 0.72, "charge": -0.9, "hydrogen_bonds_accepted": 0, "angle_from_the_leaving_atom": 88}, {"atoms": "Si2–O3", "group": "OH", "length_ang": 1.686, "bond_order": 0.68, "charge": -0.88, "hydrogen_bonds_accepted": 1, "angle_from_the_leaving_atom": 88}, {"atoms": "Si2–O4", "group": "OH", "length_ang": 1.717, "bond_order": 0.61, "charge": -0.91, "hydrogen_bonds_accepted": 1, "angle_from_the_leaving_atom": 175}, {"atoms": "Si2–O10", "group": "OH", "length_ang": 1.685, "bond_order": 0.67, "charge": -0.88, "hydrogen_bonds_accepted": 1, "angle_from_the_leaving_atom": 82}]}, {"point": "intermediate 2", "what": "an intermediate with the bond broken and a new group on the centre", "molecules": "SiH₄O₄ + Ge₂Si₂H₉⁻ + 3 H₂O", "free_energy_at_25_C_kJ_per_mol": {"ωB97M-V": -56.1, "PBE0-D3(BJ)": -47.1, "r²SCAN-D4": -53.1, "LC-ωPBE-D3(BJ)": -24.5, "ωB97M-V in C-PCM": -66.3}, "energy_without_thermal_terms_by_ωB97M-V_kJ_per_mol": -135.7, "centre": "Si2", "centre's_charge": 1.93, "centre's_neighbours": [{"atoms": "Si2–Si5", "group": "Si(Ge)(Ge)(Si), which leaves", "length_ang": 4.047, "bond_order": 0, "charge": -0.42}, {"atoms": "Si2–O1", "group": "OH", "length_ang": 1.628, "bond_order": 0.77, "charge": -0.94, "hydrogen_bonds_accepted": 0, "angle_from_the_leaving_atom": 158}, {"atoms": "Si2–O3", "group": "OH", "length_ang": 1.632, "bond_order": 0.76, "charge": -0.94, "hydrogen_bonds_accepted": 0, "angle_from_the_leaving_atom": 77}, {"atoms": "Si2–O4", "group": "OH", "length_ang": 1.64, "bond_order": 0.74, "charge": -0.91, "hydrogen_bonds_accepted": 0, "angle_from_the_leaving_atom": 90}, {"atoms": "Si2–O10", "group": "OH", "length_ang": 1.65, "bond_order": 0.72, "charge": -0.91, "hydrogen_bonds_accepted": 1, "angle_from_the_leaving_atom": 51}]}, {"point": "saddle 3", "what": "Between the two ends of its descents, H13 moves from O1 to Si5.", "unstable_mode_per_cm": "1592i", "that_mode_mostly_changes": ["O1–H13", "Si5–H13"], "free_energy_at_25_C_kJ_per_mol": {"ωB97M-V": -28.9, "PBE0-D3(BJ)": -26.5, "r²SCAN-D4": -41.7, "LC-ωPBE-D3(BJ)": -8.2, "ωB97M-V in C-PCM": -36.3}, "energy_without_thermal_terms_by_ωB97M-V_kJ_per_mol": -95.6, "centre": "Si2", "centre's_charge": 1.89, "centre's_neighbours": [{"atoms": "Si2–Si5", "group": "Si(Ge)(Ge)(Si), which leaves", "length_ang": 3.906, "bond_order": 0, "charge": -0.22}, {"atoms": "Si2–O1", "group": "OH", "length_ang": 1.615, "bond_order": 0.84, "charge": -1.02, "hydrogen_bonds_accepted": 1, "angle_from_the_leaving_atom": 49}, {"atoms": "Si2–O3", "group": "OH", "length_ang": 1.65, "bond_order": 0.73, "charge": -0.95, "hydrogen_bonds_accepted": 0, "angle_from_the_leaving_atom": 79}, {"atoms": "Si2–O4", "group": "OH", "length_ang": 1.653, "bond_order": 0.72, "charge": -0.92, "hydrogen_bonds_accepted": 0, "angle_from_the_leaving_atom": 90}, {"atoms": "Si2–O10", "group": "OH", "length_ang": 1.645, "bond_order": 0.74, "charge": -0.94, "hydrogen_bonds_accepted": 0, "angle_from_the_leaving_atom": 160}], "other_changing_bonds": [{"atoms": "O1–H13", "length_ang": 1.32, "bond_order": 0.32}, {"atoms": "Si5–H13", "length_ang": 1.773, "bond_order": 0.6}]}, {"point": "the products' complex", "molecules": "SiH₃O₄⁻ + Ge₂Si₂H₁₀ + 3 H₂O", "free_energy_at_25_C_kJ_per_mol": {"ωB97M-V": -108.2, "PBE0-D3(BJ)": -86.5, "r²SCAN-D4": -102.6, "LC-ωPBE-D3(BJ)": -92.7, "ωB97M-V in C-PCM": -100.5}, "energy_without_thermal_terms_by_ωB97M-V_kJ_per_mol": -178.3, "centre": "Si2", "centre's_charge": 1.87, "centre's_neighbours": [{"atoms": "Si2–Si5", "group": "SiH(Ge)(Ge)(Si), which leaves", "length_ang": 4.232, "bond_order": 0, "charge": 0.07}, {"atoms": "Si2–O1", "group": "OH", "length_ang": 1.669, "bond_order": 0.69, "charge": -0.93, "hydrogen_bonds_accepted": 0}, {"atoms": "Si2–O3", "group": "OH", "length_ang": 1.647, "bond_order": 0.72, "charge": -0.95, "hydrogen_bonds_accepted": 0}, {"atoms": "Si2–O4", "group": "OH", "length_ang": 1.666, "bond_order": 0.69, "charge": -0.94, "hydrogen_bonds_accepted": 0}, {"atoms": "Si2–O9", "group": "O", "length_ang": 1.586, "bond_order": 0.96, "charge": -1.09, "hydrogen_bonds_accepted": 2}]}], "barrier": {"at_25_C_kJ_per_mol": {"ωB97M-V": 52.9, "PBE0-D3(BJ)": 62.4, "r²SCAN-D4": 57.2, "LC-ωPBE-D3(BJ)": 54.4, "ωB97M-V in C-PCM": 49.6}, "range_over_the_methods_kJ_per_mol": 12.8, "that_range_as_percent_of_ωB97M-V's_barrier": 24, "by_ωB97M-V_it_runs": "from the reactants' complex to saddle 1", "its_parts_by_ωB97M-V_kJ_per_mol": {"energy_in_a_vacuum": 61.5, "the_continuum": -6.5, "zero_point_energy": -3.1, "thermal_enthalpy": -1.3, "minus_T_times_entropy": 2.4}, "the_same_rise_by_the_structures'_B3LYP-D4_kJ_per_mol": 67.1}, "rates": [{"celsius": 25, "barrier_by_ωB97M-V_kJ_per_mol": 52.9, "log10_of_the_rate_per_second_with_1_mol_per_L_of_etchant": {"ωB97M-V": 3.5, "PBE0-D3(BJ)": 1.9, "r²SCAN-D4": 2.8, "LC-ωPBE-D3(BJ)": 3.3, "ωB97M-V in C-PCM": 4.1}, "log10_of_the_dilute_rate_constant_from_the_separate_reactants_by_ωB97M-V_L_per_mol_s": 6.9}, {"celsius": 80, "barrier_by_ωB97M-V_kJ_per_mol": 53.2, "log10_of_the_rate_per_second_with_1_mol_per_L_of_etchant": {"ωB97M-V": 5.0, "PBE0-D3(BJ)": 3.6, "r²SCAN-D4": 4.4, "LC-ωPBE-D3(BJ)": 4.8, "ωB97M-V in C-PCM": 5.5}}], "net_reaction": {"about": "That bond's reaction with the neutral reagent, between separate molecules in the continuum with no explicit water, each at 1 mol/L but for water, which is pure. Against eight measured equilibria, ωB97M-V's net reactions are 28 kJ/mol (109%) too favourable for the four in which HF replaces a borate's OH, and 6 (47%) off on average for the rest.", "smiles": "O + O[Si](O)(O)[Si]([SiH3])([GeH3])[GeH3] >> O[Si](O)(O)O + [SiH3][SiH]([GeH3])[GeH3]", "free_energy_at_25_C_kJ_per_mol": {"ωB97M-V": -114.5, "PBE0-D3(BJ)": -94.7, "r²SCAN-D4": -109.9, "LC-ωPBE-D3(BJ)": -98.6, "CCSD(T)": -112.3, "ωB97M-V in C-PCM": -118.8}, "energy_without_thermal_terms_by_ωB97M-V_kJ_per_mol": -93.0}, "starts_in_the_search": 8820, "series": ["Si(OH)₃ bound to a larger piece of Si or SiGe, in which what changes is the group that leaves", "Si(OH)₃–Si(SiH₃)(GeH₃)₂ with each etchant"], "structures_ang": {"the separate cluster": ["O 2.295 1.696 -0.668", "Si 1.050 1.460 0.389", "O 1.892 1.345 1.803", "O 0.004 2.736 0.398", "Si -0.239 -0.419 -0.098", "Si 1.203 -2.253 -0.294", "Ge -1.801 -0.771 1.679", "Ge -1.390 -0.039 -2.160", "H 2.082 1.806 -1.607", "H 1.396 1.192 2.622", "H 0.343 3.627 0.582", "H 1.978 -2.443 0.961", "H 2.163 -2.046 -1.411", "H 0.435 -3.497 -0.563", "H -1.061 -0.944 3.022", "H -2.755 0.435 1.801", "H -2.645 -2.037 1.421", "H -0.389 0.322 -3.277", "H -2.169 -1.298 -2.593", "H -2.391 1.125 -2.009"], "the reactants' complex": ["O 0.465 1.490 -1.239", "Si 0.716 -0.086 -1.216", "O 0.125 -0.897 -2.540", "O 2.316 -0.529 -1.249", "Si -0.260 -1.024 0.715", "Si 0.048 -3.342 0.800", "Ge -2.616 -0.617 0.838", "Ge 0.678 -0.101 2.714", "O -1.980 2.243 -1.765", "O 3.762 0.919 0.595", "O -2.471 -0.115 -3.052", "O 1.997 2.971 0.266", "H -2.459 2.220 -0.922", "H -0.812 -0.681 -2.773", "H 2.890 -0.065 -0.591", "H 1.497 -3.686 0.795", "H -0.573 -4.006 -0.380", "H -0.551 -3.951 2.020", "H -2.934 0.895 0.842", "H -3.375 -1.249 -0.352", "H -3.222 -1.215 2.130", "H 2.173 -0.470 2.867", "H 0.579 1.440 2.723", "H -0.047 -0.620 3.977", "H -1.029 1.983 -1.528", "H 3.182 1.724 0.549", "H 3.588 0.537 1.469", "H -3.035 -0.642 -2.464", "H -2.395 0.765 -2.598", "H 1.383 2.434 -0.336", "H 2.360 3.672 -0.295"], "saddle 1": ["O -0.144 1.742 1.231", "Si -0.948 0.345 0.813", "O -2.541 0.901 1.003", "O -1.107 -0.853 1.958", "Si -0.889 -0.296 -1.438", "Si -2.849 0.356 -2.546", "Ge -0.766 -2.681 -1.583", "Ge 0.964 0.585 -2.663", "O 0.764 1.563 3.970", "O 1.236 -0.544 0.805", "O 2.560 1.634 0.553", "O 2.227 -0.703 3.225", "H 1.885 -1.508 3.640", "H -2.737 1.745 0.572", "H -0.267 -1.334 2.029", "H -2.796 0.018 -3.996", "H -3.065 1.826 -2.439", "H -4.048 -0.315 -1.972", "H -0.809 -3.167 -3.049", "H 0.547 -3.200 -0.956", "H -1.940 -3.350 -0.834", "H 2.265 -0.191 -2.366", "H 0.706 0.498 -4.185", "H 1.218 2.071 -2.322", "H 1.301 0.755 3.797", "H 0.804 1.812 0.973", "H 1.387 -1.310 0.234", "H 0.345 1.735 3.104", "H 2.167 0.694 0.539", "H 1.859 -0.714 2.280", "H 2.672 1.884 -0.375"], "intermediate 1": ["O -1.940 0.843 2.384", "Si -1.208 0.810 0.853", "O -1.567 1.927 -0.378", "O -2.574 -0.191 0.259", "Si 0.340 -0.938 0.407", "Si -0.578 -3.085 0.590", "Ge 1.211 -0.847 -1.824", "Ge 2.297 -0.935 1.789", "O 0.089 1.947 1.352", "O 0.275 2.946 -2.185", "O -2.784 -0.948 -2.324", "O 2.208 2.629 -0.168", "H -1.480 1.394 3.033", "H -2.335 1.650 -0.899", "H -2.899 -0.836 0.902", "H -1.519 -3.389 -0.524", "H 0.475 -4.140 0.578", "H -1.341 -3.245 1.861", "H 0.126 -0.507 -2.873", "H 1.821 -2.208 -2.245", "H 2.329 0.209 -1.971", "H 3.118 -2.239 1.642", "H 1.942 -0.796 3.290", "H 3.247 0.236 1.444", "H 0.534 1.684 2.171", "H -0.419 2.590 -1.585", "H 1.077 2.896 -1.621", "H -1.875 -0.918 -2.658", "H -2.698 -0.698 -1.367", "H 1.434 2.352 0.395", "H 2.695 1.807 -0.328"], "saddle 2": ["O 1.044 -2.610 0.565", "Si 0.940 -1.309 -0.482", "O -0.312 -1.292 -1.611", "O 2.101 -1.927 -1.584", "Si -0.782 -0.115 1.317", "Si -2.288 1.550 0.617", "Ge 0.364 0.981 3.122", "Ge -2.283 -1.587 2.500", "O 0.006 0.961 -3.348", "O 1.835 0.094 -0.215", "O 0.994 2.518 -1.243", "O 2.561 -0.253 -3.770", "H 0.440 -2.592 1.320", "H -1.182 -1.087 -1.239", "H 1.923 -2.822 -1.906", "H -3.269 1.981 1.658", "H -1.586 2.796 0.183", "H -3.097 1.105 -0.556", "H -0.549 1.587 4.223", "H 1.329 0.017 3.860", "H 1.246 2.153 2.614", "H -1.532 -2.808 3.100", "H -3.053 -0.944 3.685", "H -3.370 -2.188 1.568", "H -0.199 0.157 -2.825", "H 1.257 1.694 -0.771", "H 2.705 0.067 -0.651", "H 0.287 1.609 -2.662", "H 0.291 2.904 -0.698", "H 1.717 0.246 -3.747", "H 2.462 -0.885 -3.023"], "intermediate 2": ["O 0.683 3.414 -1.732", "Si 0.066 2.331 -0.684", "O 1.095 1.887 0.502", "O -1.196 3.121 0.002", "Si -1.463 -1.182 0.616", "Si -3.528 -2.208 1.081", "Ge -1.357 0.107 2.660", "Ge -0.072 -2.994 1.389", "O 2.708 2.412 -3.232", "O -0.390 1.007 -1.557", "O 2.588 -0.310 0.040", "O 1.873 -0.161 -2.643", "H 1.441 3.109 -2.299", "H 2.417 -0.430 -0.922", "H -1.582 2.732 0.804", "H -3.867 -3.285 0.097", "H -4.666 -1.239 0.999", "H -3.670 -2.856 2.424", "H -2.105 -0.460 3.906", "H -1.951 1.541 2.487", "H 0.095 0.355 3.158", "H -0.095 -4.229 0.441", "H -0.363 -3.583 2.804", "H 1.437 -2.598 1.455", "H 3.572 2.570 -2.821", "H 2.541 1.447 -3.115", "H 2.190 -1.087 0.467", "H 0.966 0.141 -2.400", "H 1.645 1.069 0.371", "H -0.771 0.254 -1.008", "H 1.759 -0.872 -3.291"], "saddle 3": ["O -0.011 -1.633 -0.405", "Si -1.547 -1.777 0.070", "O -1.907 -0.647 1.217", "O -2.663 -1.580 -1.134", "Si 0.455 1.289 -1.288", "Si 1.885 2.674 -0.047", "Ge -1.668 2.396 -1.055", "Ge 1.050 1.760 -3.567", "O 1.626 -1.967 1.645", "O -1.880 -3.300 0.599", "O 0.240 0.151 2.741", "O 0.040 -4.097 2.409", "H 0.273 -0.407 -0.803", "H 2.561 -2.026 1.400", "H -2.785 -0.676 -1.462", "H 1.828 4.120 -0.418", "H 1.561 2.610 1.412", "H 3.314 2.264 -0.172", "H -2.822 1.540 -1.647", "H -1.768 3.777 -1.758", "H -2.047 2.643 0.428", "H 0.087 1.070 -4.569", "H 2.471 1.250 -3.923", "H 1.035 3.268 -3.931", "H 0.884 -0.528 2.429", "H 1.110 -1.855 0.790", "H 0.608 0.999 2.449", "H 0.713 -3.394 2.244", "H -1.154 -0.311 1.762", "H -1.239 -3.657 1.261", "H -0.249 -3.958 3.323"], "the products' complex": ["O -1.778 0.636 -2.122", "Si -1.608 1.885 -1.027", "O -0.054 2.427 -1.085", "O -2.421 3.143 -1.758", "Si 1.013 -1.286 -0.038", "Si 2.463 -2.085 1.617", "Ge -0.330 -3.049 -0.933", "Ge 2.279 -0.266 -1.789", "O -2.131 1.488 0.416", "O 1.455 2.442 1.201", "O -0.731 1.670 2.589", "O -3.134 -0.931 0.770", "H -1.792 -0.261 -1.757", "H 0.502 2.383 -0.270", "H -3.360 2.990 -1.939", "H 3.278 -0.974 2.181", "H 1.712 -2.721 2.733", "H 3.390 -3.096 1.044", "H -1.160 -3.736 0.172", "H -1.308 -2.496 -1.993", "H 0.552 -4.119 -1.609", "H 3.353 -1.259 -2.286", "H 3.003 1.004 -1.296", "H 1.389 0.109 -2.990", "H -2.734 -0.019 0.632", "H 0.730 2.146 1.813", "H 2.126 1.743 1.240", "H -1.114 2.383 3.121", "H -1.302 1.621 1.749", "H -2.391 -1.489 1.039", "H 0.105 -0.285 0.574"]}, "run_times": ["search by a learned potential (OrbMol-v2) plus a model of solvation (31 atoms): 771 s on 32 vCPUs (Intel Xeon).", "convergence of saddles, with the descents to their ends, by B3LYP-D4 in C-PCM water, in PySCF, 3 runs (31 atoms): 963 to 1,301 s each on 16 vCPUs (Intel Xeon).", "relaxation of the lowest candidates by B3LYP-D4 in C-PCM water, in PySCF, 4 runs (31 atoms): 566 to 884 s each on 16 vCPUs (AMD EPYC, Intel Xeon).", "vibrations by B3LYP-D4 in C-PCM water, in PySCF, 7 runs (31 atoms): 1,122 to 1,355 s each on 32 vCPUs (AMD EPYC).", "search by a learned potential (OrbMol-v2) plus a model of solvation, 3 runs (11 to 20 atoms): 23 to 298 s each on 16 vCPUs (AMD EPYC).", "relaxation of the lowest candidates by B3LYP-D4 in C-PCM water, in PySCF (20 atoms): 490 s on 8 vCPUs (AMD EPYC).", "vibrations by B3LYP-D4 in C-PCM water, in PySCF, 2 runs (14 to 20 atoms): 206 to 478 s each on 16 vCPUs (AMD EPYC, Intel Xeon).", "relaxation of the lowest candidates by B3LYP-D4 in C-PCM water, in PySCF, 4 runs (3 to 14 atoms): 17 to 108 s each on 4 vCPUs (AMD EPYC).", "vibrations by B3LYP-D4 in C-PCM water, in PySCF, 3 runs (3 to 11 atoms): 7 to 101 s each on 4 vCPUs (AMD EPYC).", "search by a learned potential (OrbMol-v2) plus a model of solvation, 2 runs (3 to 9 atoms): 10 to 208 s each on 4 vCPUs (AMD EPYC).", "def2-TZVPD single points in PySCF, in four functionals in SMD water, and in ωB97M-V also in C-PCM and a vacuum, 7 runs (31 atoms): 913 to 1,305 s each on 8 vCPUs (AMD EPYC, Intel Xeon).", "def2-TZVPD single points in PySCF, in four functionals in SMD water, and in ωB97M-V also in C-PCM and a vacuum, 5 runs (3 to 20 atoms): 18 to 472 s each on 4 vCPUs (AMD EPYC, Intel Xeon)."]}